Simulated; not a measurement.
{"formula": "CdAu2O4", "space_group": "I4_1/a", "property": "relaxed structure and formation energy", "method": {"name": "r²SCAN", "program": "our DFT code", "known_error": "On oxides and halides in our tests, it missed measured formation enthalpies by 0.07 eV per atom and volumes by 1% on average. Its competing phases and elements may have used any of our builds. Put on one zero, their energies agreed within 0.13 meV per atom in nine of ten, but about one magnetic run in fifty ended in another state."}, "notes": ["A learned potential took the relaxation's first steps, and DFT finished it. No distortion of lower symmetry was looked for, except any that an order of spins or orbitals brings, so the crystal may be unstable against one.", "The values with spin–orbit coupling rest on a further run, with no atom moved. All the others leave it out. In our tests on six compounds, our DFT code and VASP differed by 0.01 eV per atom on average in the coupling's effect on the formation energy.", "The hull is built from a list of measured and predicted phases of these elements, in the same method. Most of those were relaxed by a learned potential and then loosely by DFT, which in a few left the potential's cell as it was.", "In our tests the cohesive energies of 22 transition metals missed by 0.4 eV per atom on average, and a compound carries its elements' errors in proportion.", "The formation energy is relative to hcp Cd, fcc Au and O₂ molecules.", "Our list of phases has no other structure of this formula, so none was compared.", "The gap of an oxide of Zn, Cd, In or tetravalent Sn in r²SCAN is often half the real one."], "structure": {"origin_choice": 2, "cell": {"a": 5.941, "c": 10.09}, "sites": [["Cd", "4a", 0, 0.25, 0.125], ["Au", "8d", 0, 0, 0.5], ["O", "16f", 0.1634, 0.0482, 0.3281]], "relaxed_in": "r²SCAN", "before_relaxation": {"source": "a guess, made by putting other elements into another crystal's structure, and relaxing or resizing it with learned potentials", "space_group": "I4_1/a", "origin_choice": 2, "cell": {"a": 5.915, "c": 10.238}, "sites": [["Cd", "4a", 0, 0.25, 0.125], ["Au", "8d", 0, 0, 0.5], ["O", "16f", 0.166, 0.0472, 0.3307]]}}, "values": {"formation_energy_eV_per_atom": -0.587, "energy_above_hull_meV_per_atom": 0, "cohesive_energy_eV_per_atom": 3.34, "band_gap_eV": 1.74, "gap_is_direct": true, "least_direct_gap_eV": 1.74, "density_g_per_cm3": 10.64, "volume_Å3_per_atom": 12.72, "magnetic_order": "none", "formation_energy_with_spin_orbit_eV_per_atom": -0.611, "band_gap_with_spin_orbit_eV": 1.75, "least_direct_gap_with_spin_orbit_eV": 1.75, "dimensions_of_bonding": 3, "is_polar": false, "nearest_neighbours_Å": {"Au–O": 2.01, "Cd–O": 2.38}, "neighbours": {"Cd": "8 O (4 at 2.38 and 4 at 2.57 Å) [distorted CdO₈ triangular dodecahedron]", "Au": "4 O at 2.01 Å and 2 Au at 2.97 Å [AuO₄ square, angles 83 to 97°]", "O": "2 Au at 2.01 Å (110° apart) and 2 Cd at 2.38 and 2.57 Å"}, "shortest_distances_of_other_pairs_Å": {"Cd–Au": 3.55, "Cd–Cd": 3.9}, "lowest_mixture_of_other_formulas": [{"formula": "Au2O3", "space_group": "Fdd2", "share_of_atoms": 0.714, "formation_energy_eV_per_atom": -0.144, "structure_is_from": "the Materials Project"}, {"formula": "CdO", "space_group": "Fm-3m", "share_of_atoms": 0.286, "formation_energy_eV_per_atom": -1.257, "structure_is_from": "the Materials Project"}], "energy_above_that_mixture_meV_per_atom": -125}, "notes_on_the_results": {"notes": ["Through its 8 O, Cd shares edges with 4 Cd and 4 Au, and corners with 8 Au. Through its 4 O, Au shares edges with 2 Cd, and corners with 4 Cd and 4 Au (Au–O–Au 110°).", "The relaxed crystal is itself among the listed phases, one built by analogy with a form of Cu₂CdO₄.", "No moments survive from a start with parallel spins.", "The band gap is direct, at Γ. The conduction bands are as low at a point near k = (0, 0, 0.22), to within 0.01 eV. Here k is in the reciprocal axes of the conventional cell."]}, "run_times": {"relaxation_and_ground_state": ["The learned potential PET-MAD, first guess at the structure, which DFT may not use (14 atoms): 16 s on 4 vCPUs (AMD EPYC).", "Our DFT code, r²SCAN single point, 3 runs (14 atoms): from 6 s (32 k-points) to 21 s (4×4×4 k-mesh, spin-polarised) on 4 vCPUs, summing to 43 s.", "Our DFT code, r²SCAN relaxation (14 atoms, 4×4×4 k-mesh, 6 steps): 12 s on 4 vCPUs (AMD EPYC).", "Our DFT code, r²SCAN single point with band energies, 2 runs (14 atoms, 4×4×4 k-mesh): 8 s (bands at 9 k-points) and 25 s (bands at 62 k-points) on 4 vCPUs (Intel Xeon).", "Our DFT code, r²SCAN+SOC single point with band energies (14 atoms, 32 k-points, bands at 10 k-points): 8 s on 16 vCPUs (AMD EPYC).", "Together these used 9.1 vCPU-minutes."]}}